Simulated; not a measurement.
{"formula": "KLiFeCl4", "space_group": "P2_1", "property": "effective masses", "method": {"name": "r²SCAN+U+rVV10 without spin–orbit coupling or phonons, as the bare bands' conductivity masses, averaged over each edge's carriers at 300 K", "program": "The DFT code and BoltzTraP2 26.3.1"}, "notes": ["A carrier's mass is the harmonic mean over directions.", "The distance to the next band is the least at one k-point, among the states within 0.1 eV of the edge.", "The moments are held in their order, which a real crystal may have lost at 300 K. Another order, even of nearly the same energy, can halve or double a heavy mass.", "Values are capped at 50 mₑ. A heavier mass is only rough, and the interpolation's noise can make it far too light.", "These masses can depend strongly on the U, and with the same U two codes differed by a quarter in one of our tests. Real carriers in such a crystal may hop as small polarons, which are left out.", "Coordinates of k are in the reciprocal axes of the conventional cell.", "The remaining notes are on the crystal's structure and ground state.", "In our tests on five chlorides and bromides, the gap in r²SCAN with a U was up to 1.5 eV too narrow.", "r²SCAN+U+rVV10 can choose the wrong magnetic order, or give one to a crystal that really has none.", "With a U, an order of the d orbitals can distort a crystal far more than it really does."], "caution": "Some of these results are doubtful; see the notes after them.", "values": {"electron_mass_mₑ": 9.7, "electron_masses_by_direction_mₑ": {"along a": 6.4, "along b": 8.6, "normal to the ab plane": 27}, "electron_density_of_states_mass_mₑ": 6.0, "effective_density_of_conduction_states_at_300_K_per_cm3": 3.6e+20, "conduction_bottom_at": "zone-boundary point k = (0.5, 0.5, 0)", "distance_to_the_next_conduction_band_of_its_spin_eV": 0.06, "hole_mass_mₑ": 25, "hole_masses_by_direction_mₑ": {"at 5° from a": 12, "at 5° from the normal to the ab plane": 37, "along b": "over 50"}, "hole_density_of_states_mass_mₑ": 13, "effective_density_of_valence_states_at_300_K_per_cm3": 1.1e+21, "valence_top_at": "zone-boundary point k = (0.5, 0.5, 0)", "distance_to_the_next_valence_band_of_its_spin_eV": 0.62}, "structure": {"cell": {"a": 6.053, "b": 6.176, "c": 8.775, "beta": 103.57}, "sites": [["K", "2a", 0.2078, 0, 0.445], ["Li", "2a", 0.2086, 0.8681, 0.8837], ["Fe", "2a", 0.2949, 0.3617, 0.1061], ["Cl", "2a", 0.0208, 0.0271, 0.0881], ["Cl", "2a", 0.1185, 0.494, 0.3198], ["Cl", "2a", 0.4131, 0.6859, 0.7062], ["Cl", "2a", 0.4599, 0.1871, 0.8916]], "relaxed_in": "r²SCAN+U+rVV10 (U = 2.5 eV on Fe)", "starting_structure": "a calculated one from the Alexandria database"}, "ground_state": {"method": "r²SCAN+U+rVV10", "program": "dft", "energy_above_hull_meV_per_atom": 67, "magnetic_order": "antiferromagnetic"}, "notes_on_the_results": {"notes": ["Holes, whose edge lies at the zone-boundary point k = (0.5, 0.5, 0): 11.7 mₑ at 5° from a, 36.6 at 5° from the normal to the ab plane and 130 along b, with a harmonic mean of 24.9. Their density-of-states mass, with all bands and valleys, is 12.8 mₑ. At the edge's own wavevector, the next band of its spin lies 0.84 eV lower. Among the states within 0.1 eV of the edge, that vertical distance falls to about 0.62 eV.", "The remaining notes are on the crystal's structure and ground state.", "The crystal's relaxation began in space group P2_1/m with 14 atoms in the primitive cell, and didn't keep that symmetry."], "on_the_method": {"known_error": "We have no test on magnets or on bands as narrow as its electrons' and holes', whose masses depend strongly on the functional and the U, and whose real carriers often hop as small polarons."}}, "run_times": {"this_property": ["r²SCAN+U+rVV10 single point with band energies, 4 runs (14 atoms, 120 k-points, spin-polarised): from 50 s (bands at 117 k-points) to 1.7 min (bands at 320 k-points) on 16 vCPUs, summing to 4.5 min.", "BoltzTraP2, band interpolation and Boltzmann transport (14 atoms, 8 bands, 190 irreducible k-points): 3 s on 4 vCPUs (AMD EPYC).", "Together these used 72 vCPU-minutes."]}}